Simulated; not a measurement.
{"formula": "Al2Mo3O12", "space_group": "P2_1/c", "property": "cell", "units": {"volume": "Å³ per atom", "a": "Å", "b": "Å", "c": "Å", "β": "degrees"}, "notes": ["A calculated cell leaves out zero-point and thermal expansion, unless its method names them.", "The starting structure is a measured one from the Crystallography Open Database, with 136 atoms in the primitive cell.", "The ground states with a U are in PBE+U (U = 4.38 eV on Mo).", "A method without structure_from relaxed the crystal itself. Its time sums all of its runs on this crystal, with any search of magnetic orders. A method with structure_from starts from that ground state, whose runs its time leaves out, and so does one with relaxed_again_from, which then relaxes the crystal by its own method. Runs on elements and free atoms, which many crystals share, are mostly left out too. Machines differ, so like runs' times can differ severalfold. K-points are counted before symmetry."], "caution": "Some of these results are doubtful; see the notes after them.", "calculated": {"the local density approximation": [{"method": "LDA", "program": "dft", "values": {"volume": 14.48, "a": 15.267, "b": 8.97, "c": 15.216, "β": 109.12}, "vCPU_hours": 1.2, "longest_run": "LDA single point (136 atoms, 24 k-points): 65 s on 16 vCPUs (Intel Xeon)"}], "GGAs": [{"method": "BLYP", "program": "dft", "values": {"volume": 16.28}, "vCPU_hours": 1.8, "longest_run": "BLYP relaxation (136 atoms, 16 k-points, 2 steps): 86 s on 16 vCPUs (Intel Xeon)"}, {"method": "PBE", "program": "dft", "values": {"volume": 15.87}, "vCPU_hours": 1.6, "longest_run": "PBE relaxation (136 atoms, 16 k-points, 2 steps): 88 s on 16 vCPUs (Intel Xeon)"}, {"method": "PBEsol", "program": "dft", "values": {"volume": 15.39}, "vCPU_hours": 1.6, "longest_run": "PBEsol relaxation (136 atoms, 9 k-points, 10 steps): 84 s on 16 vCPUs (Intel Xeon)"}, {"method": "revPBE", "program": "dft", "values": {"volume": 16.25}, "vCPU_hours": 1.7, "longest_run": "revPBE relaxation (136 atoms, 9 k-points, 8 steps): 89 s on 16 vCPUs (AMD EPYC)"}, {"method": "RPBE", "program": "dft", "values": {"volume": 16.33}, "vCPU_hours": 1.7, "longest_run": "RPBE relaxation (136 atoms, 9 k-points, 8 steps): 85 s on 16 vCPUs (AMD EPYC)"}], "GGAs with dispersion forces": [{"method": "PBE+D3", "program": "dft", "caution": "Some of these results are doubtful; see the notes after them.", "values": {"volume": 14.95, "a": 15.459, "b": 9.045, "c": 15.407, "β": 109.27}, "vCPU_hours": 2.0, "longest_run": "PBE+D3 single point with band energies (136 atoms, 9 k-points, bands at 27 k-points): 2.1 min on 16 vCPUs (Intel Xeon)"}, {"method": "revPBE+D3", "program": "dft", "caution": "Some of these results are doubtful; see the notes after them.", "values": {"volume": 14.66, "a": 15.396, "b": 8.969, "c": 15.316, "β": 109.46}, "vCPU_hours": 1.7, "longest_run": "revPBE+D3 single point with band energies (136 atoms, 9 k-points, bands at 40 k-points): 88 s on 16 vCPUs (AMD EPYC)"}], "meta-GGAs": [{"method": "r²SCAN", "program": "dft", "values": {"volume": 14.96, "a": 15.445, "b": 9.054, "c": 15.405, "β": 109.15}, "vCPU_hours": 2.0, "longest_run": "r²SCAN single point with band energies (136 atoms, 9 k-points, bands at 26 k-points): 94 s on 16 vCPUs (Intel Xeon)"}, {"method": "r²SCAN+D3", "program": "dft", "caution": "Some of these results are doubtful; see the notes after them.", "values": {"volume": 14.54, "a": 15.326, "b": 8.956, "c": 15.276, "β": 109.38}, "vCPU_hours": 2.2, "longest_run": "r²SCAN+D3 single point with band energies (136 atoms, 9 k-points, bands at 27 k-points): 1.9 min on 16 vCPUs (AMD EPYC)"}, {"method": "r²SCAN+D4", "program": "dft", "values": {"volume": 14.83, "a": 15.396, "b": 9.029, "c": 15.355, "β": 109.14}, "vCPU_hours": 1.9, "longest_run": "r²SCAN+D4 single point with band energies (136 atoms, 9 k-points, bands at 27 k-points): 2.0 min on 16 vCPUs (AMD EPYC)"}, {"method": "r²SCAN+rVV10", "program": "dft", "values": {"volume": 14.47, "a": 15.304, "b": 8.938, "c": 15.25, "β": 109.42}, "vCPU_hours": 2.1, "longest_run": "r²SCAN+rVV10 single point with band energies (136 atoms, 9 k-points, bands at 33 k-points): 2.1 min on 16 vCPUs (Intel Xeon)"}], "functionals with a Hubbard U": [{"method": "PBE+U", "program": "dft", "values": {"volume": 15.89}, "vCPU_hours": 2.1, "longest_run": "PBE+U relaxation (136 atoms, 16 k-points, 2 steps): 1.7 min on 16 vCPUs (Intel Xeon)"}], "hybrid functionals": [{"method": "B3LYP", "program": "dft", "values": {"volume": 15.73}, "vCPU_hours": 3.8, "longest_run": "B3LYP relaxation (136 atoms, 2 k-points, 7 steps): 2.7 min on 32 vCPUs (AMD EPYC)"}, {"method": "HSE06", "program": "dft", "values": {"volume": 15.36}, "vCPU_hours": 3.3, "longest_run": "HSE06 relaxation (136 atoms, 2 k-points, 7 steps): 2.2 min on 32 vCPUs (AMD EPYC)"}, {"method": "HSE06+D3", "program": "dft", "caution": "Some of these results are doubtful; see the notes after them.", "values": {"volume": 14.35, "a": 15.263, "b": 8.912, "c": 15.21, "β": 109.36}, "vCPU_hours": 5.1, "longest_run": "HSE06+D3 relaxation (136 atoms, 2 k-points, 5 steps): 2.5 min on 32 vCPUs (Intel Xeon)"}, {"method": "HSEsol", "program": "dft", "values": {"volume": 15.04, "a": 15.417, "b": 9.082, "c": 15.417, "β": 108.63}, "vCPU_hours": 97, "longest_run": "HSEsol relaxation (136 atoms, 2 k-points, 17 steps): 1.8 h on 32 vCPUs (AMD EPYC)", "notes_on_the_results": {"notes": ["Its relaxed structure has space group Pbcn, to within 0.1 Å."]}}, {"method": "PBE0", "program": "dft", "values": {"volume": 15.36, "a": 15.542, "b": 9.134, "c": 15.539, "β": 108.79}, "vCPU_hours": 7.8, "longest_run": "PBE0 relaxation (136 atoms, 2 k-points, 7 steps): 5.2 min on 32 vCPUs (Intel Xeon)", "notes_on_the_results": {"notes": ["Its relaxed structure has space group Pbcn, to within 0.1 Å."]}}, {"method": "r²SCAN0", "program": "dft", "values": {"volume": 14.79, "a": 15.379, "b": 9.019, "c": 15.343, "β": 109.05}, "vCPU_hours": 7.5, "longest_run": "r²SCAN0 single point with band energies (136 atoms, 2 k-points, bands at 2 k-points): 5.8 min on 32 vCPUs (Intel Xeon)"}, {"method": "r²SCANh", "program": "dft", "values": {"volume": 14.88, "a": 15.416, "b": 9.037, "c": 15.379, "β": 109.12}, "vCPU_hours": 5.3, "longest_run": "r²SCANh relaxation (136 atoms, 2 k-points, 5 steps): 3.0 min on 32 vCPUs (AMD EPYC)"}]}, "notes_on_the_results": {"notes_on_several_methods": [{"methods": ["BLYP", "PBE", "PBEsol", "revPBE", "RPBE", "PBE+U", "B3LYP", "HSE06"], "note": "Its relaxed structure has space group Pbcn."}, {"methods": ["PBE+D3", "revPBE+D3", "r²SCAN+D3", "HSE06+D3"], "note": "D3's coefficients change steeply with this crystal's size, which may have given it a false cell, energy, modulus or magnetic order."}]}}